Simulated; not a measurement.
{"formula": "AsTeSe", "space_group": "C2/m", "property": "electric field gradients and quadrupole couplings", "method": {"name": "r²SCAN+rVV10", "program": "dft", "known_error": "In our tests on 74 crystals, 83 quadrupole couplings of various elements lay typically 10% from the measured ones, and within 25% four times in five, though small ones can be far off."}, "notes": ["The gradients are for atoms at rest. Vzz is the tensor's principal value of largest size. A coupling is the size of eQVzz/h, for the isotope's tabulated quadrupole moment Q (Stone, IAEA, INDC(NDS)-0833, 2021).", "Spin–orbit coupling is left out, which can move the gradients at and beside Te. In our tests it moved some heavy elements' by next to nothing, and Bi's in Bi₂Se₃ by over half.", "The remaining notes are on the crystal's structure and ground state.", "The ground state's two gaps alone don't show whether spin–orbit coupling has inverted the bands.", "With spin–orbit coupling a gap in r²SCAN+rVV10 is usually too narrow, unless the bands are inverted, so it needn't be nearer the real one than the gap without."], "caution": "The crystal's structure or ground state is in some doubt; see the notes after the results.", "structure": {"cell": {"a": 11.079, "b": 3.993, "c": 7.98, "beta": 106.28}, "sites": [["As", "4i", 0.1272, 0, 0.3415], ["Te", "4i", 0.373, 0, 0.9167], ["Se", "4i", 0.3496, 0, 0.4028]], "relaxed_in": "r²SCAN+rVV10", "starting_structure": "a calculated one from the Alexandria database"}, "values": {"sites": {"As": {"Vzz_1e21_V_per_m2": -8.95, "asymmetry": 0.22, "Vzz_axis": "towards a neighbouring Se", "isotope": "75As", "quadrupole_coupling_size_MHz": 67.3, "highest_NQR_line_MHz": 33.9}, "Te": {"Vzz_1e21_V_per_m2": 47.1, "asymmetry": 0.11}, "Se": {"Vzz_1e21_V_per_m2": 29.4, "asymmetry": 0.05}}}, "ground_state": {"method": "r²SCAN+rVV10", "program": "dft", "energy_above_hull_meV_per_atom": 38, "magnetic_order": "none"}, "notes_on_the_results": {"notes": ["By Löwdin's projections, As's p orbital along the axis of Vzz holds 0.97 electrons, and the two across it 0.94 each on average. These counts move charge from anions to cations, so they compare only between sites with like neighbours, and to about 0.03 electron. In our tests an imbalance of under 0.2 electron followed the gradient poorly.", "The remaining notes are on the crystal's structure and ground state.", "In r²SCAN+rVV10, a gap as narrow as this crystal's is often half the real one, or less."]}, "run_times": {"this_property": ["r²SCAN+rVV10 single point with electric field gradients (6 atoms, 240 k-points): 11 s on 4 vCPUs (AMD EPYC).", "r²SCAN+rVV10 single point (6 atoms, 240 k-points): 17 s on 4 vCPUs (AMD EPYC).", "Together these used 1.9 vCPU-minutes."]}}